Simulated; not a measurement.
{"material": "amorphous Hf₂Si₂O₅N₂", "defect": "interstitial H", "method": "These results are calculated by density functional theory, in the hybrid HSE06 unless a key names another functional. The film is modelled by 6 periodic cells, with no surface, which were chosen from 12 for a low energy, a wide gap and few dangling bonds. First the learned potential PET-MAD-S 1.6 quenched them from the melt at about 70 K/ps, with springs to keep hot anions from pairing. r²SCAN then aged each by keeping whichever of over 100 local disturbances lowered it, and r²SCAN+rVV10 relaxed it to zero stress. Plain r²SCAN then relaxed its atoms once more. Each site is a random hollow of a cell. The film only relaxes about the defect, and isn't melted or annealed with it, so an impurity that was there during growth may be bonded otherwise. The search can move the defect by a bond or more, and to another place at each charge. Our plane-wave PAW DFT code relaxed each charge at fixed volume and spin, first in r²SCAN (500 eV) from distorted starts and from the neighbouring charges' structures, and then in HSE06 (450 eV) from the best of those, at Γ. Spin–orbit coupling and zero-point motion are left out. Charged cells have Kumagai and Oba's correction, and vertical levels that of Gake et al., both in our own code, with the film's dielectric constants from perturbation theory in r²SCAN, at Γ in one to three of its cells.", "known_error": "In our tests, mostly on vacancies, H and main-group guests in oxides and nitrides, a site's thermodynamic level in HSE06 moved by 0.05 eV in VASP at the same structures (root mean square), by 0.2 in a cell four times as large, and by 0.2 with 60% more starts, which moved a mean of six sites by 0.1. Most hardly moved, and a few by 1 eV or more. Those starts moved HSE06's vertical levels by 0.4 eV, and formation energies in both HSE06 and r²SCAN by 0.2, apart from two sites in Si₃N₄. Where we compared them, HSE06's gaps of such cells lay from about 1.5 eV under measured ones (SiO₂ and AlN) to about 1 over (Nb₂O₅), so whether a level near an edge is in a real film's gap isn't settled.", "check_against_measurements": "We found no measured level of an identified defect in an amorphous nitride. In HSE06, eleven vertical levels in amorphous oxides were 0.9 eV from measured absorption, photoemission and detrapping energies (root mean square), which misses our bar of 0.6, though an absorption also has the attraction that these leave out. The error in a change was 1.2 eV, against 2.1 for predicting none. HSE06's thermodynamic levels in two silicate glasses failed against redox potentials in melts: under 80% of pairs were in order, and changes were worse than predicting none. A melt compensates each charge and these cells don't, and the errors follow the defect's charge, by about 1 eV for each unit.", "definitions": "A level is the Fermi level at which two relaxed charges are equal in energy, whatever barrier lies between them. A vertical level keeps the atoms of its first charge, and has no attraction between electron and hole. Each method's edges are its own highest filled and lowest empty levels of the same cell with nothing added. They can be tail states, and they and the film's own traps can lie on the miscoordinated atoms that a fast quench leaves. U is the level at which a charge gains an electron less that at which it loses one. It is given only at sites where every carrier is on or beside the defect, so its mean needn't be the difference of the mean levels. A carrier counts as spread if under about half of it lies in a sphere of 15 atoms' volume. So small a cell can't hold a shallow, hydrogen-like state. A state with no unpaired electron is spin-restricted. Each method has its own state of each charge, which is the lowest that it found, except that one with a spread carrier has to be 0.7 eV lower to count, and one with a carrier trapped elsewhere 0.5 eV. Charges that weren't tried can be lower, as the film itself can trap further carriers. A bond is any contact within 0.45 Å of the covalent radii's sum that no third atom bridges at over 80°. Formation energies have the Fermi level at the method's own valence edge, and exchange atoms with H₂ molecules. They leave out what the glass itself gained, where undoing the defect shows a gain.", "charges_tried": ["+1", "0", "−1"], "sites": 6, "levels": [{"charges": "+1/0", "above_valence_edge_in_hse06_ev": {"mean": 3.61, "standard_deviation": 0.28, "sites": 6}, "below_conduction_edge_in_hse06_ev": {"mean": 0.78, "standard_deviation": 0.26, "sites": 6}, "above_valence_edge_by_site_in_hse06_ev": [3.88, 3.1, 3.65, 3.82, 3.49, 3.7], "above_valence_edge_where_all_carriers_are_on_or_beside_the_defect_in_hse06_ev": {"mean": 3.65, "standard_deviation": 0.24, "sites": 2}, "above_valence_edge_in_r2scan_ev": {"mean": 2.93, "standard_deviation": 0.28, "sites": 6}, "notes_on_hse06": ["At 4 of the 6 sites a carrier lies mainly on the film's atoms beyond the defect's first neighbours at charge 0, in a trap that the film has anyway or that the defect made.", "At 2 of the 6 sites the spin changes on the atoms beside the H, and hardly on the H itself."]}, {"charges": "0/−1", "above_valence_edge_in_hse06_ev": {"mean": 2.19, "standard_deviation": 0.34, "sites": 6}, "below_conduction_edge_in_hse06_ev": {"mean": 2.2, "standard_deviation": 0.36, "sites": 6}, "above_valence_edge_by_site_in_hse06_ev": [2.02, 2.43, 1.72, 2.0, 2.65, 2.3], "above_valence_edge_where_all_carriers_are_on_or_beside_the_defect_in_hse06_ev": {"mean": 2.32, "standard_deviation": 0.46, "sites": 2}, "above_valence_edge_in_r2scan_ev": {"mean": 1.47, "standard_deviation": 0.34, "sites": 6}, "notes_on_hse06": ["At 4 of the 6 sites a carrier lies mainly on the film's atoms beyond the defect's first neighbours at charge 0, in a trap that the film has anyway or that the defect made.", "At 2 of the 6 sites the spin changes on the atoms beside the H, and hardly on the H itself."]}, {"charges": "+1/−1", "above_valence_edge_in_hse06_ev": {"mean": 2.9, "standard_deviation": 0.14, "sites": 6}, "below_conduction_edge_in_hse06_ev": {"mean": 1.49, "standard_deviation": 0.15, "sites": 6}, "above_valence_edge_by_site_in_hse06_ev": [2.95, 2.77, 2.69, 2.91, 3.07, 3.0], "above_valence_edge_in_r2scan_ev": {"mean": 2.2, "standard_deviation": 0.16, "sites": 6}}], "vertical_levels": [{"from_charge": "0", "to_charge": "+1", "above_valence_edge_in_hse06_ev": {"mean": 2.42, "standard_deviation": 0.5, "sites": 2}, "below_conduction_edge_in_hse06_ev": {"mean": 2.05, "standard_deviation": 0.72, "sites": 2}, "above_valence_edge_by_site_in_hse06_ev": [null, null, null, 2.77, 2.07, null], "notes_on_hse06": ["At 4 of the 6 sites there is no value, as a carrier lay away from the defect, the orbital nearest the gap wasn't the defect's, the changed state wasn't found on it, or a calculation failed. The mean leaves such sites out."]}], "u_by_charge_in_hse06_ev": {"0": {"mean": -1.33, "standard_deviation": 0.69, "sites": 2}}, "states_in_hse06": [{"charge": "+1", "sites_by_where_its_carriers_lie": {"on or beside the defect": 6}, "sites_where_it_is_the_lowest_of_the_charges_tried_somewhere_in_the_gap": 6, "sites_by_unpaired_electrons": {"0": 6}, "bonds_of_the_added_H": {"N": {"mean_number": 0.8, "mean_length_angstrom": 1.03}, "O": {"mean_number": 0.2, "mean_length_angstrom": 1.0}}, "formation_energy_in_hse06_ev": {"mean": -2.43, "standard_deviation": 0.27, "sites": 6}, "formation_energy_in_r2scan_ev": {"mean": -1.76, "standard_deviation": 0.26, "sites": 6}}, {"charge": "0", "sites_by_where_its_carriers_lie": {"some trapped elsewhere in the film": 4, "on or beside the defect": 2}, "sites_where_it_is_the_lowest_of_the_charges_tried_somewhere_in_the_gap": 0, "sites_by_unpaired_electrons": {"1": 6}, "sites_by_element_with_most_spin": {"Hf": 6}, "the_guests_spin_and_bonds_are_of": "the 2 of these sites with no carrier elsewhere", "spin_on_the_added_H_where_the_state_has_unpaired_electrons": {"mean": 0.01, "standard_deviation": 0.0, "sites": 2}, "bonds_of_the_added_H": {"O": {"mean_number": 0.5, "mean_length_angstrom": 1.0}, "N": {"mean_number": 0.5, "mean_length_angstrom": 1.03}}, "formation_energy_in_hse06_ev": {"mean": 1.17, "standard_deviation": 0.49, "sites": 6}, "formation_energy_in_r2scan_ev": {"mean": 1.17, "standard_deviation": 0.47, "sites": 6}}, {"charge": "−1", "sites_where_it_is_the_lowest_of_the_charges_tried_somewhere_in_the_gap": 6, "sites_by_unpaired_electrons": {"0": 6}, "bonds_of_the_added_H": {"Hf": {"mean_number": 1.0, "mean_length_angstrom": 2.03}, "Si": {"mean_number": 0.7, "mean_length_angstrom": 1.58}}, "formation_energy_in_hse06_ev": {"mean": 3.36, "standard_deviation": 0.3, "sites": 6}, "formation_energy_in_r2scan_ev": {"mean": 2.64, "standard_deviation": 0.32, "sites": 6}}], "film": {"cells": 6, "atoms_in_a_cell": {"Hf": 20, "N": 20, "O": 50, "Si": 20}, "atoms_of_all_its_cells_by_number_of_bonds_in_r2scan": {"Hf": {"4": 2, "5": 24, "6": 61, "7": 29, "8": 3, "9": 1}, "N": {"3": 69, "4": 50, "5": 1}, "O": {"2": 114, "3": 172, "4": 14}, "Si": {"4": 116, "5": 4}}, "density_in_r2scan_rvv10_g_per_cm3": 6.23, "static_dielectric_constant_in_r2scan": 11.96, "electronic_dielectric_constant_in_r2scan": 3.82, "gap_in_hse06_ev": 4.39, "gap_in_r2scan_ev": 3.43, "cells_found_to_trap_one_hole_stably_with_nothing_added_in_hse06": "6 of 6", "level_of_that_hole_above_valence_edge_in_hse06_ev": {"mean": 0.72, "standard_deviation": 0.17, "sites": 6}, "cells_found_to_trap_one_electron_stably_with_nothing_added_in_hse06": "6 of 6", "level_of_that_electron_above_valence_edge_in_hse06_ev": {"mean": 3.81, "standard_deviation": 0.25, "sites": 6}}, "run_times": ["a batch of r²SCAN relaxations in our DFT code, 105 runs (110 to 111 atoms): 11 to 1,122 s each on 16 vCPUs (AMD EPYC, Intel Xeon).", "a batch of HSE06 relaxations in our DFT code, 31 runs (2 to 111 atoms): 13 to 628 s each on 16 vCPUs (AMD EPYC).", "a batch of HSE06 single points in our DFT code, 2 runs (111 atoms): 48 to 49 s each on 16 vCPUs (AMD EPYC)."]}